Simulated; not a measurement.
{"formula": "Ga2SiSe", "space_group": "I-42d", "property": "point defect", "of": {"defect": "Se on Si's site"}, "method": {"name": "HSE06 supercell at one k-point, with the atoms held where r²SCAN left them after a search in PBEsol, and corrected for its size", "program": "VASP 6.6.1, with our DFT code for the band gap and the permittivities, and pydefect 0.10.1 for the correction"}, "notes": ["Charges from +2 to 0 were calculated, in a supercell of 48 atoms whose images lie 10.7 Å apart. There, at one mean-value k-point, away from Γ, VASP relaxed nine defect structures with PBEsol, and then, with r²SCAN, the best at each charge that the defect held. A relaxation stops, often at its first step in the second functional, once it is predicted to gain under 4 meV more in the first or 8 meV in the second, and that gain is counted. One that runs out of steps may have up to 50 meV left. The size correction (after Kumagai and Oba) uses a static permittivity of 14.1 to 14.6 by axis.", "Only the nearest neighbours are listed, so longer bonds may be left out.", "The remaining notes are on the crystal's structure and ground state.", "The gap in r²SCAN is typically 20 to 30% too narrow, by our tests."], "caution": "Some of these results are doubtful; see the notes after them.", "values": {"host_band_gap_eV": 1.75, "stable_charges": [2, 0], "further_charges_may_be_stable": true, "transition_levels": [{"charges": "+2/0", "above_valence_band_eV": 1.55, "below_conduction_band_eV": 0.2}]}, "structure": {"cell": {"a": 5.679, "c": 11.481}, "sites": [["Ga", "8d", 0.2233, 0.25, 0.125], ["Si", "4a", 0, 0, 0], ["Se", "4b", 0, 0, 0.5]], "relaxed_in": "r²SCAN", "starting_structure": "a calculated one from the Alexandria database"}, "ground_state": {"method": "r²SCAN", "program": "our DFT code", "energy_above_hull_meV_per_atom": 37, "magnetic_order": "none"}, "notes_on_the_results": {"notes": ["VASP then ran HSE06 on two of the defect's structures and on the perfect cell, with the atoms held. Those are the states that were stable in r²SCAN or might become so, and the hybrid hasn't tested any other charge. The valence-band top is the perfect cell's highest level, moved by r²SCAN's step from its k-point to the true top, and the gap of 1.8 eV is HSE06's by our DFT code.", "As the Fermi level rises through the gap, the defect's charge goes from +2 to 0. (+2/0) lies 1.55 eV above the valence-band top and 0.20 eV below the conduction-band bottom. It takes more than one electron at once (negative U), and there the charge +1 lies 0.13 eV higher by a hydrogen-like estimate. No negative state was found to be stable in the gap.", "Counting from the valence-band top, the study from r²SCAN's energies, in the same gap, has (+2/0) at 1.46 eV.", "At a charge of +2, it has 4 Ga at 2.57 Å, where Si had 4 Ga at 2.38 Å. At a charge of 0, it has 4 Ga at 2.44 to 2.86 Å, where Si had 4 Ga at 2.38 Å, and lies 0.6 Å off the site.", "No run was made at a negative charge, since the search stops where PBEsol shows no level of the defect's own for more electrons, so such a state isn't ruled out."], "on_the_method": {"known_error": "This sort of defect wasn't checked systematically, but donors' levels deeper than 0.1 eV were 0.3 eV from measured ones on average, and anion vacancies' 0.5 eV."}}, "run_times": {"this_property": ["Our DFT code, r²SCAN single point (8 atoms, 75 k-points): 6 s on 4 vCPUs (AMD EPYC).", "Our DFT code, HSE06 single point with band energies (8 atoms, 75 k-points, bands at 2 k-points): 37 s on 16 vCPUs (AMD EPYC).", "Our DFT code, r²SCAN single point with band energies (8 atoms, 5×5×5 k-mesh, bands at 4 k-points): 9 s on 4 vCPUs (AMD EPYC).", "Our DFT code, r²SCAN DFPT Γ-point phonons, permittivity and Born charges with their ground state (8 atoms, 147 k-points, further k-points of its own for the field's response): 42 s on 16 vCPUs (AMD EPYC).", "pydefect, finite-size charge corrections, 7 runs: 2 to 3 s each on 4 vCPUs, summing to 16 s.", "Its runs, timed or not, include those on the perfect crystal, and the semilocal search for the defect's structures."]}}